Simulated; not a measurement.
{"formula": "Pd(IO3)2", "space_group": "Pbca", "property": "relaxed structure and ground state", "method": {"name": "BLYP", "program": "dft", "in_general": "The crystal is relaxed with density functional theory in a plane-wave PAW code, using BLYP, a GGA functional, with spin. DFT starts from a learned potential's guess (PET-MAD or PET-OMat) where that lies near the starting structure, and from the starting structure too where the guess goes far. A few collinear magnetic orders are tried wherever a moment survives, and the relaxation keeps the starting symmetry unless such an order lowers it. All this is at 0 K, for perfectly ordered crystals, without zero-point energy, spin–orbit coupling, a Hubbard U or long-range dispersion forces."}, "caution": "Some of these results are doubtful; see the notes after them.", "values": {"volume_Å3_per_atom": 19.37, "density_g_per_cm3": 4.34, "formation_energy_eV_per_atom": -0.214, "band_gap_eV": 1.21, "least_direct_gap_eV": 1.29, "magnetic_order": "none"}, "structure": {"cell": {"a": 6.736, "b": 7.044, "c": 14.698}, "sites": [["Pd", "4a", 0, 0, 0], ["I", "8c", 0.0919, 0.1072, 0.3579], ["O", "8c", 0.0566, 0.6819, 0.6044], ["O", "8c", 0.2062, 0.0282, 0.4684], ["O", "8c", 0.1993, 0.7176, 0.2986]], "relaxed_in": "BLYP", "starting_structure": "a measured one from the Crystallography Open Database", "before_relaxation": {"space_group": "Pbca", "cell": {"a": 5.839, "b": 6.037, "c": 15.071}, "sites": [["Pd", "4a", 0, 0, 0], ["I", "8c", 0.0369, 0.0905, 0.3486], ["O", "8c", 0.1213, 0.6716, 0.6045], ["O", "8c", 0.1838, 0.0044, 0.448], ["O", "8c", 0.2449, 0.7341, 0.2859]]}}, "measured": ["Measured at an unlisted temperature: a = 5.839 Å, b = 6.037 Å and c = 15.071 Å (Sun et al., Inorganic Chemistry, 2010; COD 4316838). The relaxed volume is 31.3% larger. In the measured cell, the relaxed fractional coordinates put the farthest atom 0.38 Å from its measured place. One I atom's 3 nearest O in the measured crystal lie at a mean of 1.82 Å, and in the relaxed one the same atoms lie at a mean of 1.86 Å. Either the calculation or the measurement may be at fault, since published coordinates are often much less sure than the cell."], "notes_on_the_results": {"notes": ["Relaxed Pd(IO₃)₂: space group Pbca, 36 atoms in the primitive cell, 19.37 Å³ per atom, 4.34 g/cm³", "Neighbours: Pd has 4 O at 2.04 Å [PdO₄ square, angles 86 to 94°]. I has 3 O (1 at 1.83, 1 at 1.87 and 1 at 1.88 Å) [IO₃ trigonal pyramid]. O1 has 1 I at 1.87 Å and 1 Pd at 2.04 Å (I–O–Pd 128°). O2 has 1 I at 1.88 Å and 1 Pd at 2.04 Å (I–O–Pd 128°). O3 has 1 I at 1.83 Å.", "The strongest bonds, judged by their lengths, form layers, and the shortest contact between those is O–O at 3.09 Å.", "DFT ends in this structure from a learned potential's guess, which lay near the starting structure.", "Formation energy: −0.214 eV per atom, from fcc Pd (space group Fm-3m, ferromagnetic in BLYP, unlike the real metal), solid I₂ (space group Cmce) and O₂ molecules.", "Magnetism: no moments survive from a start with parallel spins.", "Band gap (BLYP): 1.21 eV, indirect, from the zone-boundary point k = (0.5, 0.5, 0.5) to a point near k = (0, 0.23, 0.23). The least direct gap is 1.29 eV, at a point near k = (0, 0.19, 0.08). Here k is in the reciprocal axes of the conventional cell."], "on_the_method": {"caveats": ["Its layers, chains or molecules are all but unbound in this functional, so its volume probably depends on where the relaxation stopped."]}}, "run_times": {"this_calculation": ["The learned potential PET-MAD, first guess at the structure, which DFT may not use (36 atoms): 17 s on 4 vCPUs (Intel Xeon).", "BLYP single point (36 atoms, 18 k-points, spin-polarised): 47 s on 4 vCPUs (AMD EPYC).", "BLYP relaxation, 3 runs (36 atoms): from 12 s (18 k-points, 2 steps) to 31 s (18 k-points, 13 steps) on 16 vCPUs (AMD EPYC), summing to 61 s.", "BLYP single point with band energies, 3 runs (36 atoms, 18 k-points): from 11 s (bands at 11 k-points) to 42 s (bands at 38 k-points) on 16 vCPUs, summing to 72 s.", "Together these used 40 vCPU-minutes."]}}